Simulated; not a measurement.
{"formula": "AgCdAsO4", "space_group": "Fdd2", "property": "refractive index and optical absorption", "method": {"name": "r²SCAN by independent particles, moved to HSE06's gap, without excitons, local fields, phonons or spin–orbit coupling", "program": "dft", "known_error": "In our tests on 54 crystals with direct gaps over 1.2 eV, it missed the refractive index measured below the gap by 3% on average, while Abbe numbers were about a quarter too high, and absorption near the edge was often only half the measured."}, "notes": ["The onsets share the error of HSE06's gap. In our tests on 80 compounds of Cu or Ag, HSE06 missed the measured gap by 0.35 eV on average, and was usually too narrow.", "The remaining notes are on the crystal's structure and ground state.", "r²SCAN puts Cu's and Ag's filled d levels too high, so such a compound's gap is typically 0.8 to 1.5 eV too narrow, and can close."], "caution": "Some of these results are doubtful; see the notes after them.", "structure": {"cell": {"a": 6.067, "b": 12.441, "c": 10.112}, "sites": [["Ag", "8a", 0, 0, 0], ["Cd", "8a", 0, 0, 0.3588], ["As", "8a", 0, 0, 0.6712], ["O", "16b", 0.0687, 0.1834, 0.0181], ["O", "16b", 0.1226, 0.3341, 0.8123]], "relaxed_in": "r²SCAN", "starting_structure": "a calculated one, made by putting other elements into a structure from the Materials Project or the Crystallography Open Database and relaxing it with the learned potential PET-OMat"}, "values": {"refractive_index_at_long_wavelengths": 1.92, "electronic_permittivity": 3.7, "refractive_index_at_589_nm": 1.98, "refractive_index_at_589_nm_by_polarisation": {"along a": 1.98, "along b": 1.99, "along c": 1.97}, "birefringence_at_long_wavelengths": 0.015, "birefringence_at_589_nm": 0.019, "abbe_number": null, "onset_of_direct_absorption_at_1_per_μm_eV": 2.86, "onset_above_band_gap_eV": 0.73, "onset_of_direct_absorption_at_10_per_μm_eV": 4.67, "direct_absorption_at_589_nm_per_μm": 0, "efficiency_of_an_ideal_solar_cell_0.5_μm_thick_by_direct_absorption_percent": 6.9}, "ground_state": {"method": "r²SCAN", "program": "dft", "energy_above_hull_meV_per_atom": 0, "magnetic_order": "none"}, "notes_on_the_results": {"notes": ["Every transition is moved up by 1.22 eV, which makes the least direct gap 2.31 eV, as in HSE06. The band gap in HSE06 is 2.13 eV, and without phonons nothing is absorbed between the two.", "The transition across r²SCAN's least direct gap, at Γ, is forbidden or nearly so: its Kane energy 2|p|²/m is under 0.01 eV. The first transition at that point whose mean Kane energy is 1 eV or more lies 1.78 eV higher.", "Direct absorption that is under 1 per μm, but can still matter in a thick piece, begins at the least direct gap of 2.31 eV.", "Some polarisation reaches 1 per μm at 2.77 eV, and at 3.09 eV all of them do, a spread of 0.32 eV. By axis, it is first reached at 2.77 eV along a, 2.84 eV along b and 3.09 eV along c.", "The mean index rises by 0.0525 from 656 to 486 nm, for an Abbe number of 18.6, which doesn't count, since the crystal absorbs at or near those wavelengths.", "Sunlight (AM1.5G) offers 12.0 mA/cm² above the band gap of 2.13 eV, of which a film 500 nm thick on a mirror, with no reflection at its front, absorbs 4.2 by direct transitions. With only the radiative loss of a perfect absorber with that gap, a film's efficiency would be 6.9%. That is as uncertain as the absorption near the edge.", "The shift exceeds the gap that it corrects, so the strength of the absorption near the edge is uncertain."]}, "run_times": {"this_property": ["HSE06 single point with band energies (14 atoms, 105 k-points, bands at 5 k-points): 49 s on 16 vCPUs (Intel Xeon).", "r²SCAN single point with independent-particle optics (14 atoms, 192 k-points, 48-point k-mesh for the optics, 120 bands, k·p interpolation between the k-points): 1.7 min on 4 vCPUs (Intel Xeon).", "r²SCAN single point with independent-particle optics (14 atoms, 192 k-points, 1 k-point for the optics, 19 empty bands): 52 s on 4 vCPUs (Intel Xeon).", "Together these used 23 vCPU-minutes."]}}